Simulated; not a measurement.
{"formula": "CrSbF4", "space_group": "Pmn2_1", "property": "band gap", "method": {"name": "HSE06, without phonons or spin–orbit coupling, but for the values that name the coupling", "program": "dft", "known_error": "In our tests on 44 magnetic insulators of 3d metals, HSE06 missed the measured gap, mostly an edge of absorption, by 0.7 eV on average, and was usually too wide."}, "notes": ["Whether the gap is direct is judged in the zone of the magnetic cell, which is twice as large as the crystal's primitive cell and folds its bands.", "That is with the moments along c, and is only an estimate, since a magnet's band edges may be other states in the two methods.", "The remaining notes are on the crystal's structure and ground state.", "r²SCAN+U can choose the wrong magnetic order, or give one to a crystal that really has none."], "caution": "The crystal's structure or ground state is in some doubt; see the notes after the results.", "structure": {"cell": {"a": 8.06, "b": 3.888, "c": 6.484}, "sites": [["Cr", "2a", 0, 0.0989, 0], ["Sb", "2a", 0, 0.8412, 0.4191], ["F", "2a", 0, 0.1263, 0.676], ["F", "2a", 0, 0.5987, 0.0011], ["F", "4b", 0.2397, 0.0957, 0.9862]], "relaxed_in": "r²SCAN+U (U = 1 eV on Cr)", "starting_structure": "a calculated one from the Alexandria database"}, "values": {"band_gap_eV": 1.72, "gap_type": "indirect", "least_direct_gap_eV": 2.17, "band_gap_with_spin_orbit_eV": 1.65, "sizes_of_the_largest_moments_within_atomic_spheres_μB": {"Cr": 2.79}}, "ground_state": {"method": "r²SCAN+U", "program": "dft", "energy_above_hull_meV_per_atom": 292, "band_gap_eV": 1.14, "band_gap_with_spin_orbit_eV": 1.06, "magnetic_order": "antiferromagnetic"}, "notes_on_the_results": {"notes": ["The gap with spin–orbit coupling is HSE06's, less the 0.07 eV that the coupling takes from the gap in r²SCAN+U on this structure.", "The remaining notes are on the crystal's structure and ground state.", "Started from a learned potential's guess instead, DFT relaxes the crystal into another form, with space group Pnnm and 16.69 Å³ per atom, which is 6 meV per atom lower, and which the energy above the hull doesn't count."]}, "run_times": {"this_property": ["HSE06 single point (24 atoms, 16 k-points, spin-polarised): 47 s on 16 vCPUs (AMD EPYC)."]}}